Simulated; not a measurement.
{"formula": "Cu3PSe4", "space_group": "I-42m", "property": "surface energy and band edges", "of": {"face": "(0 0 1)", "termination": "half a plane of Cu, with 2 Se at 1.37 Å beneath it as cut"}, "method": {"name": "r²SCAN on a slab, with HSE06 for the band edges that are marked so", "program": "dft", "known_error": "In our tests on ten faces, ionisation energies were on average 0.4 eV off in HSE06 and 0.8 in r²SCAN, and up to 1.1 and 1.7 too low (MgO), and seven faces' affinities 0.3 and 0.4 eV off on average, and up to 0.9 and 1.2; the surface energy is untested."}, "notes": ["The cut leaves half of one plane on each side, and a face that ends in a whole plane can have very different values.", "The cut breaks 13.2 Cu–Se (2.38 Å) bonds per nm², for the two new faces together.", "The slab is bare and stoichiometric. A learned potential (PET-OMat) chose its cut and starting positions, from which r²SCAN relaxed it, with its middle held. A reconstruction may have been missed.", "The remaining notes are on the crystal's structure and ground state.", "r²SCAN puts Cu's and Ag's filled d levels too high, so such a compound's gap is typically 0.6 to 1.1 eV too narrow, and can close."], "caution": "Some of these results are doubtful; see the notes after them.", "values": {"surface_energy_J_per_m2": 0.4, "ionisation_energy_eV": 4.59, "electron_affinity_eV": 4.32, "ionisation_energy_hse06_eV": 5.0, "electron_affinity_hse06_eV": 4.04, "gap_at_face_eV": 0.28, "tensile_surface_stress_averaged_over_directions_N_per_m": 0.1, "outer_atoms_move_out_from_slab_middle_A": {"Cu": -1.1}}, "structure": {"cell": {"a": 5.497, "c": 10.826}, "sites": [["Cu", "2a", 0, 0, 0], ["Cu", "4d", 0, 0.5, 0.25], ["P", "2b", 0, 0, 0.5], ["Se", "8i", 0.239, 0.239, 0.3767]], "relaxed_in": "r²SCAN", "starting_structure": "a calculated one from the Open Quantum Materials Database", "slab": {"atoms": 32, "thickness_A": 21.7, "surface_cell": {"a": 5.5, "b": 5.5, "gamma": 90.0}}}, "ground_state": {"method": "r²SCAN", "program": "dft", "energy_above_hull_meV_per_atom": 0, "magnetic_order": "none"}, "notes_on_the_results": {"notes": ["Relaxing moves Cu atoms by up to 1.1 Å, so the values are of a face that has rearranged, and may no longer end as it was cut."]}, "run_times": {"this_property": ["The learned potential PET-OMat, first guess at the structure, which DFT may not use (8 atoms): 10 s on 4 vCPUs (AMD EPYC).", "The learned potential PET-OMat, screening and relaxations of candidate slabs, 3 runs (at most 128 atoms): from 44 s (1 face) to 5.5 min (13 faces) on 16 vCPUs, summing to 7.5 min.", "r²SCAN single point, 14 runs (cell with vacuum): from 20 s (48 atoms, 6 k-points) to 2.2 min (80 atoms, 15 k-points) on 16 vCPUs (AMD EPYC), summing to 16 min.", "r²SCAN single point, 10 runs: from 23 s (24 atoms, 9 k-points, cell with vacuum) to 3.0 min (8 atoms, 1,260 k-points) on 4 vCPUs (AMD EPYC), summing to 11 min.", "r²SCAN relaxation in a fixed cell, 9 runs (cell with vacuum): from 22 s (24 atoms, 25 k-points, 4 steps) to 4.1 min (80 atoms, 12 k-points, 6 steps) on 16 vCPUs (AMD EPYC), summing to 14 min.", "HSE06 single point with band energies (8 atoms, 5×5×5 k-mesh, bands at 3 k-points): 42 s on 16 vCPUs (AMD EPYC).", "HSE06 single point (8 atoms, 5×5×5 k-mesh): 34 s on 16 vCPUs (AMD EPYC).", "r²SCAN single point with band energies, 2 runs (8 atoms, bands at 1 k-point): 11 s (5×5×5 k-mesh) and 13 s (147 k-points) on 4 vCPUs (AMD EPYC).", "r²SCAN single point with band energies, 3 runs (cell with vacuum): from 72 s (32 atoms, 36 k-points, bands at 28 k-points) to 4.3 min (80 atoms, 18 k-points, bands at 18 k-points) on 16 vCPUs, summing to 9.8 min.", "HSE06 single point, 4 runs (cell with vacuum): from 45 s (24 atoms, 9 k-points) to 3.8 min (48 atoms, 6 k-points) on 16 vCPUs (AMD EPYC), summing to 11 min.", "Together these used 17 vCPU-hours.", "These runs were for 5 cuts of its faces together."]}}